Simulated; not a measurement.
{"formula": "Y5Ge3", "space_group": "P6_3/mcm", "property": "dilute substitutional solute", "of": {"solute": "B", "on_the_site_of": "Ge"}, "method": {"name": "r²SCAN supercell, relaxed in a fixed cell and corrected for its strain", "program": "dft", "known_error": "In pure non-magnetic metals, plain r²SCAN missed 22 measured heats of solution by 0.13 eV on average and up to 0.5, 32 changes of volume by 0.6 Å³ and up to 3.8, with transition metals' the worst, and 18 bindings with a vacancy by 0.07 eV and up to 0.2, and all three heats at saturation were 0.3 to 0.7 eV too high; no compound was checked."}, "notes": ["One atom of B took the place of one of Ge in a supercell of 48 atoms that repeats every 10.7 Å, and the atoms were relaxed in the fixed cell."], "values": {"replaces": "Ge", "heat_of_solution_from_its_element_eV": 0.05, "chemical_potential_of_the_replaced_atom_for_that_heat_from_its_element_eV": -2.47, "heat_of_solution_at_saturation_eV": 0.99, "change_of_volume_Å3_per_solute_atom": -11.1}, "structure": {"cell": {"a": 8.497, "c": 6.441}, "sites": [["Y", "4d", "1/3", "2/3", 0], ["Y", "6g", 0.2429, 0, 0.25], ["Ge", "6g", 0.607, 0, 0.25]], "relaxed_in": "r²SCAN", "starting_structure": "a calculated one from the Materials Project"}, "ground_state": {"method": "r²SCAN", "program": "dft", "energy_above_hull_meV_per_atom": 0, "magnetic_order": "none"}, "notes_on_the_results": {"notes": ["Its heat of solution on Ge is 0.05 eV, counted from α-rhombohedral B (space group R-3m). That is for the growth of the host that favours the solute most, with a chemical potential, counted from the element at 0 K, of −2.47 eV for Ge, in equilibrium with elemental Y. At saturation the heat on Ge is 0.99 eV, with chemical potentials, counted from the elements at 0 K, of −0.94 eV for B and −2.47 eV for Ge, in equilibrium with elemental Y and solid YB₂ from the Materials Project. The higher the heat at saturation, the less dissolves there. The other elements' sites weren't calculated, and may be cheaper.", "Relaxing moves the nearest atoms: 9 Y by between 0.18 Å inwards and 0.10 Å outwards. The B stays on the site, and as nearest neighbours has 9 Y at 2.78 to 3.56 Å. By the cell's stress and the host's bulk modulus, each atom of B would shrink the crystal by 11.1 Å³, or 44% of a mean atom's volume. For the fixed cell's strain, 0.02 eV has been taken off its energy there. This state has no moments, and no run started with one on the solute.", "No site between the atoms was calculated, and B usually prefers one in a metal. The cell was relaxed again after the B had been pushed 0.3 Å off its place, so that no symmetry could hold it. That gained no more than 0.02 eV. A lower form may still have been missed. Zero-point motion and the entropy of vibrations are left out."]}, "run_times": {"this_property": ["Choice of a supercell: 2 s on 16 vCPUs (Intel Xeon).", "r²SCAN single point, 4 runs: from 47 s (16 atoms, 336 k-points) to 1.8 min (48 atoms, 112 k-points) on 16 vCPUs (AMD EPYC), summing to 4.4 min.", "r²SCAN relaxation in a fixed cell, 3 runs (48 atoms, 3×3×3 k-mesh): from 50 s (4 steps) to 1.8 min (6 steps) on 16 vCPUs (AMD EPYC), summing to 3.7 min.", "Together these used 2.2 vCPU-hours.", "Its runs, timed or not, include those on the perfect crystal, but not any shared ones behind its elements' energies and its competing phases."]}}